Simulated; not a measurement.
{"formula": "CsCdCrCl6", "space_group": "P312", "property": "relaxed structure and formation energy", "method": {"name": "r²SCAN+U+rVV10 (U = 1 eV on Cr)", "program": "dft", "known_error": "On oxides and halides with a U in our tests, it missed measured formation enthalpies by 0.03 eV per atom and volumes by 2% on average. Its competing phases and elements may have used any of our builds. Put on one zero, their energies agreed within 0.13 meV per atom in nine of ten, but about one magnetic run in fifty ended in another state."}, "notes": ["A learned potential took the relaxation's first steps, and DFT finished it. No distortion of lower symmetry was looked for, except any that an order of spins or orbitals brings, so the crystal may be unstable against one.", "The hull is built from a list of measured and predicted phases of these elements, in the same method. Most of those were relaxed by a learned potential and then loosely by DFT, which in a few left the potential's cell as it was.", "The energies of the metals with a U, and of O₂, F₂ and Cl₂, each have a shift that is fitted to measured formation enthalpies.", "The formation energy is relative to bcc Cs, hcp Cd, Cr's fitted energy and Cl₂'s fitted energy.", "Our list of phases has no other structure of this formula, so none was compared.", "Its gap is called direct or indirect in the zone of the magnetic cell, which is twice as large as the crystal's primitive cell and folds its bands.", "In our tests on five chlorides and bromides, the gap in r²SCAN with a U was up to 1.5 eV too narrow.", "r²SCAN+U+rVV10 can choose the wrong magnetic order, or give one to a crystal that really has none."], "structure": {"cell": {"a": 6.476, "c": 7.707}, "sites": [["Cs", "1a", 0, 0, 0], ["Cd", "1d", "1/3", "2/3", 0.5], ["Cr", "1f", "2/3", "1/3", 0.5], ["Cl", "6l", 0.3796, 0.0301, 0.3197]], "relaxed_in": "r²SCAN+U+rVV10 (U = 1 eV on Cr)", "before_relaxation": {"source": "a calculated one from the Alexandria database", "space_group": "P312", "cell": {"a": 6.635, "c": 7.721}, "sites": [["Cs", "1a", 0, 0, 0], ["Cd", "1d", "1/3", "2/3", 0.5], ["Cr", "1f", "2/3", "1/3", 0.5], ["Cl", "6l", 0.3883, 0.0335, 0.3198]]}}, "values": {"formation_energy_eV_per_atom": -1.595, "energy_above_hull_meV_per_atom": 47, "band_gap_eV": 3.07, "gap_is_direct": false, "least_direct_gap_eV": 3.08, "density_g_per_cm3": 3.03, "volume_Å3_per_atom": 31.1, "magnetic_order": "antiferromagnetic", "kind_of_order_is_decided_in_this_method": true, "net_moment_μB_per_formula_unit": 0.0, "dimensions_of_bonding": 3, "is_polar": false, "nearest_neighbours_Å": {"Cr–Cl": 2.36, "Cd–Cl": 2.62, "Cs–Cl": 3.42}, "neighbours": {"Cs": "6 Cl at 3.42 Å", "Cd": "6 Cl at 2.62 Å [CdCl₆ octahedron, angles 78 to 94°]", "Cr": "6 Cl at 2.36 Å [CrCl₆ octahedron, angles 88 to 94°]", "Cl": "1 Cr at 2.36 Å, 1 Cd at 2.62 Å (Cr–Cl–Cd 97°) and 1 Cs at 3.42 Å"}, "shortest_distances_of_other_pairs_Å": {"Cd–Cr": 3.74}, "lowest_mixture_of_other_formulas": [{"formula": "Cs3Cr2Cl9", "space_group": "P6_3/mmc", "share_of_atoms": 0.518, "formation_energy_eV_per_atom": -1.889, "structure_is_from": "the Materials Project"}, {"formula": "CdCl2", "space_group": "R-3m", "share_of_atoms": 0.333, "formation_energy_eV_per_atom": -1.354, "structure_is_from": "the Materials Project"}, {"formula": "CrCl3", "space_group": "R-3", "share_of_atoms": 0.148, "formation_energy_eV_per_atom": -1.428, "structure_is_from": "the Materials Project"}], "energy_above_that_mixture_meV_per_atom": 47}, "notes_on_the_results": {"notes": ["The lowest orders that were compared lie within 1 meV per magnetic atom of each other, so in this method the crystal would order only below about 10 K, if at all, unless other pairs of spins couple more strongly.", "Through its 6 Cl, Cd shares edges with 3 Cr. Through its 6 Cl, Cr shares edges with 3 Cd. That count leaves out Cs.", "Occupations of the d shells' natural orbitals, out of 1 for each spin, with U = 1 eV on Cr: Cr, majority 0.98 × 3, 0.37 × 2 and minority 0.25 × 2, 0.08 × 3."]}, "run_times": {"relaxation_and_ground_state": ["The learned potential PET-OMat, first guess at the structure, which DFT may not use (9 atoms): 15 s on 4 vCPUs (AMD EPYC).", "r²SCAN+U+rVV10 single point, 6 runs (spin-polarised): from 18 s (9 atoms, 24 k-points, light settings) to 38 s (18 atoms, 12 k-points, light settings) on 4 vCPUs (Intel Xeon), summing to 2.6 min.", "r²SCAN+U+rVV10 single point, 3 runs (spin-polarised): from 14 s (9 atoms, 180 k-points) to 36 s (18 atoms, 96 k-points) on 16 vCPUs (Intel Xeon), summing to 67 s.", "r²SCAN+U+rVV10 relaxation (9 atoms, 48 k-points, spin-polarised, 5 steps): 17 s on 16 vCPUs (Intel Xeon).", "r²SCAN+U+rVV10 single point (9 atoms, 3×3×3 k-mesh, light settings): 26 s on 4 vCPUs (Intel Xeon).", "r²SCAN+U+rVV10 single point with band energies, 2 runs (18 atoms, 96 k-points, spin-polarised): 34 s (bands at 48 k-points) and 47 s (bands at 27 k-points) on 16 vCPUs.", "Together these used 57 vCPU-minutes."]}}